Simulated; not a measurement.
{"formula": "FrAgF6", "space_group": "R-3m", "property": "refractive index and optical absorption", "method": {"name": "r²SCAN with spin–orbit coupling, by independent particles, with the shift that would give HSE06's gap without the coupling, and without excitons, local fields or phonons", "program": "dft", "known_error": "In our tests it missed 15 measured gaps of compounds of Tl, Pb or Bi by 0.4 eV on average, mostly too low, and eight refractive indices were 4% too high."}, "notes": ["Each transition is smeared by 0.1 eV, which limits how well an onset is placed.", "If this gap lies between the filled and the empty d levels of Ag, excitations within that shell can absorb light far below it.", "The onsets share the error of HSE06's gap. In our one test on a compound with trivalent Cu, Ag or Au, the mixed-valent AgO, HSE06's gap was a few tenths of an eV narrower than the measured one, though it often overstates other metals' gaps between d levels.", "The remaining notes are on the crystal's structure and ground state.", "Nearly all the compounds of Fr from which the hull is built are copies of like elements' compounds, so a missing competing phase is likelier than usual.", "In our tests on oxides and fluorides of Cu or Ag that is beyond divalent, the gap in r²SCAN was typically 45 to 65% narrower than HSE06's, which may itself be too wide.", "With spin–orbit coupling a gap in r²SCAN is usually too narrow, so it needn't be nearer the real one than the gap without."], "values": {"refractive_index_at_long_wavelengths": 1.84, "electronic_permittivity": 3.39, "refractive_index_at_589_nm": 1.94, "refractive_index_at_589_nm_by_polarisation": {"across c": 1.98, "along c": 1.86}, "birefringence_at_long_wavelengths": 0.083, "birefringence_at_589_nm": 0.121, "abbe_number": 10, "onset_of_direct_absorption_at_1_per_μm_eV": 3.57, "onset_above_band_gap_eV": 0.27, "onset_of_direct_absorption_at_10_per_μm_eV": 3.57, "direct_absorption_at_589_nm_per_μm": 0, "efficiency_of_an_ideal_solar_cell_0.5_μm_thick_by_direct_absorption_percent": 0.9}, "structure": {"cell": {"a": 8.049, "c": 8.114}, "sites": [["Fr", "3a", 0, 0, 0], ["Ag", "3b", 0, 0, 0.5], ["F", "18h", 0.11, 0.89, 0.6368]], "relaxed_in": "r²SCAN", "starting_structure": "a guess, made by putting other elements into another crystal's structure, with its cell estimated from like compounds, by learned potentials and a fit to DFT's volumes"}, "ground_state": {"method": "r²SCAN", "program": "dft", "energy_above_hull_meV_per_atom": 0, "magnetic_order": "none"}, "notes_on_the_results": {"notes": ["Every transition is moved up by 1.57 eV, which without the coupling would make the least direct gap 3.69 eV, as in HSE06. The coupling narrows r²SCAN's least direct gap by 0.13 eV, to 2.00 eV, which the shift makes 3.57 eV. It narrows r²SCAN's band gap by 0.23 eV, and the same change turns the 3.53 eV in HSE06 into 3.30 eV.", "Up to 11 eV, the mean ε₂, smoothed by 0.1 eV, has peaks of 4.8 at 3.9 eV, 4.1 at 4.7 eV and 13 at 6.2 eV.", "Without the coupling, by the same functional and shift, absorption would reach 1 per μm at 3.80 eV, which is 0.27 eV above its band gap of 3.53 eV; the index at 589 nm would be 1.88; the Abbe number would be 13.4; a film's efficiency would be 0.3%.", "HSE06's own gap with the coupling is 2.91 eV, where this spectrum takes 3.30.", "In hindsight, the test on AgO probably shows no error of HSE06's."]}, "run_times": {"this_property": ["r²SCAN single point (8 atoms, 80 k-points): 7 s on 4 vCPUs (Intel Xeon).", "HSE06 single point with band energies (8 atoms, 80 k-points, bands at 3 k-points): 11 s on 16 vCPUs (AMD EPYC).", "r²SCAN+SOC single point with band energies (8 atoms, 80 k-points, with a search for the band edges over many further k-points): 65 s on 16 vCPUs (Intel Xeon).", "r²SCAN+SOC single point with independent-particle optics (8 atoms, 100 k-points, 12,500-point k-mesh for the optics, 62 empty bands): 31 min on 32 vCPUs (Intel Xeon).", "r²SCAN single point with independent-particle optics (8 atoms, 100 k-points, 12,500-point k-mesh for the optics, 31 empty bands): 2.5 min on 16 vCPUs (Intel Xeon).", "r²SCAN single point with independent-particle optics (8 atoms, 128 k-points, 31 empty bands, k·p interpolation between the k-points): 5.7 min on 4 vCPUs (Intel Xeon).", "Together these used 18 vCPU-hours."]}}